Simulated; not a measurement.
{"material": "amorphous SiO₂/largely crystalline HfO₂ with an oxide layer of Ce, at 3.6×10¹⁴ cations/cm²", "family": "thinner and thicker dipole layers between amorphous silica and largely crystalline hafnia", "design": {"dopant": "Ce", "codopant": null, "share": 50, "cations": 4}, "added_cations_1e14_per_cm2": {"Ce": 3.63}, "method": "Learned potentials made this structure. NEP89 quenched the two films, and PET-MAD relaxed them, and then, with every mass set to 25 u, melted the middle of the stack at 5000 K, held it at 3200 K for 4.5 ps, cooled it to 1400 K in 9 ps and then to 100 K, and relaxed it. r²SCAN at 500 eV (PAW, Γ point, dipole correction) then relaxed it for up to 12 steps, towards 0.12 eV/Å. Atoms tagged 0 stayed where the potentials put them, and those tagged 2 moved as one body. The undoped stacks' and crystalline oxides' values were calculated beforehand in the DFT code, with the same PAW files. A threshold shift is the vacuum step of a blank, which is the same stack with a layer of HfO₂, less this stack's. The blank's layer has as many cations as this one. What HSE06 adds to the blank is taken from a blank with eight. No cell was tested for whether bonds still join the silica to the hafnia.", "check_against_measurements": "At this dose the method failed its check. With La, Al and Y, mean shifts from the blank were 0.165 V off, where predicting no shift gives 0.166, though the three came out in the measured order. From the stack with no layer, which wasn't the check's zero, they were 0.05 V off. The measured values were interpolated or scaled from other doses, and the other elements and quantities are unchecked at this one. No measured shift was compared for Ce.", "limits": "There is no silicon channel, gate metal or fixed charge, and the layer was put at the interface by hand. The potentials have no explicit long-range electrostatics. PET-MAD's energies favour large dipoles more than r²SCAN's do, so it probably exaggerates differences between layers. The slab's free faces can set its gap. The melt's height is fixed by an assumed volume for each oxide, which the added thickness mostly repeats.", "note": "This is one small glass. Its step scatters from glass to glass by 0.6 to 1.2 V, depending on the layer, so only the mean of many is a prediction. A state's shares are as the DFT code divides it among the atoms, and another division would give other shares.", "zero_of_the_shifts": "The blank only adds HfO₂ to HfO₂, which should shift nothing, yet its vacuum step lies 0.21 ± 0.05 V from that of the stack with no layer, for an unknown cause. So the zero of these shifts is unsure by about that much, and those from the blank were mostly more negative than the measured ones.", "threshold_shift_of_all_cells_V": {"mean": -0.343, "standard_error": 0.061, "cells": 125, "mean_from_the_stack_with_no_layer": -0.133}, "r2SCAN": {"vacuum_step_hafnia_less_silica_eV": -0.999, "slab_gap_eV": 1.11, "highest_filled_state_shares": {"O": 0.91, "Si": 0.0, "Hf": 0.04, "Ce": 0.04}, "lowest_empty_state_shares": {"O": 0.02, "Si": 0.0, "Hf": 0.0, "Ce": 0.98}, "threshold_shift_V": -0.661, "largest_force_left_eV_per_angstrom": 0.21, "dopants": {"Ce": {"effective_coordination_number": 4.25, "oxygen_bond_angstrom": 2.172, "share_of_its_oxygens_on_Si": 0.6, "share_of_its_oxygens_on_Hf": 0.55}}, "Si_O_Si_bridges": 41, "oxygens_on_one_Si": 14, "O_O_bonds": 0}, "structure_from_the_learned_potentials": {"cell_angstrom": [10.5, 10.5, 28.0], "elements": "O Si O O O O Si O O O Si O O O Si O O Si O Si O Si O O O Si O Si Si O Si Si O O O O Si O O O O O Si O O O O O Si Si Si Si O O O O O O O O Si O O Si Si Si O O Si O Si O O Hf O Hf Hf Hf Hf O Hf O Hf Hf O O Hf O Hf O Hf O Hf O O Hf O O O Hf O Hf O O O O O O O O O O Hf O O O O O O O O O O O Hf Hf Hf O Hf O O Hf O O O O Hf O Hf O Hf O O O O Ce O O O Ce O O O Ce Ce O", "tags": "010100001001101001000101011101000010001111011110110101011011111010010011112211221221121212112222111112212221122121222111122212211112121112222121111111111111", "positions_angstrom": [[2.121, 7.28, 5.313], [6.386, 8.861, 10.061], [10.264, 1.556, 8.048], [10.014, 5.274, 14.108], [2.691, 8.242, 7.803], [8.355, 8.876, 6.868], [4.831, 10.38, 6.197], [0.05, 10.174, 6.088], [4.862, 3.604, 10.484], [6.27, 8.581, 8.436], [0.687, 0.964, 6.825], [6.419, 7.875, 17.153], [1.368, 2.667, 10.083], [10.127, 7.461, 5.684], [2.962, 7.443, 15.285], [0.096, 8.623, 8.1], [5.405, 4.219, 6.463], [5.417, 5.07, 10.214], [1.073, 3.748, 7.653], [0.381, 2.865, 8.808], [3.674, 9.359, 5.619], [6.431, 6.411, 11.912], [3.021, 3.514, 5.79], [7.337, 10.114, 10.467], [0.8, 4.905, 5.329], [9.458, 9.447, 14.079], [8.427, 10.011, 15.175], [0.201, 6.73, 13.955], [0.868, 6.426, 5.897], [8.972, 9.865, 12.576], [1.425, 3.586, 6.078], [3.498, 0.993, 8.42], [4.831, 1.484, 5.723], [4.603, 10.494, 7.789], [3.055, 2.616, 12.071], [6.742, 6.724, 6.706], [9.913, 8.779, 6.638], [4.023, 2.496, 8.022], [3.031, 0.467, 9.833], [9.961, 5.664, 11.065], [6.555, 0.209, 12.989], [9.543, 7.727, 17.17], [6.857, 8.356, 6.95], [4.884, 6.138, 11.331], [3.254, 8.587, 14.257], [6.69, 6.082, 13.442], [6.96, 7.696, 11.072], [1.055, 6.288, 7.516], [0.971, 6.227, 11.168], [6.026, 1.357, 13.994], [1.317, 7.613, 8.406], [7.797, 0.264, 11.901], [0.813, 2.128, 5.675], [3.057, 7.954, 16.826], [2.126, 0.716, 7.567], [9.437, 7.756, 14.225], [0.516, 3.22, 12.6], [6.137, 9.443, 5.954], [8.253, 1.814, 11.683], [1.408, 7.233, 9.971], [4.001, 10.376, 10.975], [9.535, 3.524, 9.448], [2.0, 4.952, 11.211], [5.452, 5.758, 7.076], [4.619, 2.544, 11.668], [3.242, 7.932, 6.285], [4.287, 6.706, 6.47], [4.848, 9.095, 10.524], [4.372, 2.923, 6.479], [5.309, 5.519, 8.683], [1.728, 3.372, 11.52], [7.237, 1.997, 14.852], [4.409, 10.453, 18.923], [0.344, 3.491, 14.869], [2.709, 3.866, 20.666], [4.46, 5.28, 21.151], [4.616, 6.538, 17.52], [9.484, 3.754, 18.415], [4.459, 0.027, 21.165], [6.214, 6.392, 20.871], [6.133, 9.3, 18.538], [9.708, 3.862, 20.67], [0.959, 5.277, 21.151], [2.742, 9.101, 18.504], [0.524, 9.76, 14.259], [2.709, 1.14, 20.869], [9.914, 9.166, 18.552], [4.458, 9.153, 22.637], [1.029, 1.312, 17.146], [7.955, 3.904, 22.624], [4.434, 1.36, 17.225], [5.488, 2.995, 16.629], [9.71, 2.611, 22.253], [2.709, 9.114, 20.682], [4.456, 3.908, 22.622], [0.96, 0.026, 21.165], [9.39, 5.239, 16.983], [5.56, 2.691, 13.006], [1.09, 10.389, 18.999], [0.771, 6.21, 17.33], [5.048, 1.122, 11.086], [7.961, 5.278, 21.155], [0.959, 6.712, 22.682], [9.702, 2.58, 16.31], [4.46, 1.469, 22.682], [6.206, 3.868, 20.667], [6.207, 9.115, 20.682], [0.778, 2.638, 18.618], [7.902, 4.919, 19.088], [0.96, 1.468, 22.683], [0.962, 3.906, 22.622], [1.027, 7.015, 12.6], [2.71, 7.859, 22.261], [1.165, 4.46, 16.24], [7.965, 6.712, 22.685], [9.709, 1.135, 20.874], [6.212, 1.14, 20.871], [1.095, 7.865, 18.593], [6.254, 5.334, 16.864], [4.187, 6.387, 15.388], [4.489, 7.967, 18.901], [9.711, 6.39, 20.867], [9.708, 9.111, 20.68], [4.459, 6.713, 22.681], [6.2, 3.779, 18.444], [7.958, 0.025, 21.167], [6.21, 2.616, 22.252], [9.823, 0.17, 17.226], [2.657, 3.815, 18.544], [7.872, 2.481, 18.147], [4.673, 5.126, 19.023], [2.71, 2.616, 22.251], [2.779, 5.613, 17.624], [2.708, 6.392, 20.866], [6.299, 0.314, 17.153], [4.497, 2.602, 18.871], [8.093, 1.096, 16.465], [7.96, 1.466, 22.687], [9.711, 7.858, 22.261], [0.96, 9.153, 22.637], [6.211, 7.861, 22.262], [0.737, 5.086, 19.007], [7.955, 9.152, 22.638], [8.011, 9.841, 19.038], [6.969, 5.11, 10.873], [7.965, 6.678, 16.145], [3.076, 10.218, 12.239], [2.677, 0.009, 16.879], [4.702, 0.99, 14.872], [2.518, 0.08, 14.217], [2.77, 2.511, 17.063], [3.387, 4.017, 14.379], [1.354, 6.921, 15.184], [8.944, 3.826, 11.398], [5.126, 4.366, 14.813], [1.303, 1.714, 15.081]]}, "structure_after_r2SCAN": {"cell_angstrom": [10.5, 10.5, 28.0], "elements": "O Si O O O O Si O O O Si O O O Si O O Si O Si O Si O O O Si O Si Si O Si Si O O O O Si O O O O O Si O O O O O Si Si Si Si O O O O O O O O Si O O Si Si Si O O Si O Si O O Hf O Hf Hf Hf Hf O Hf O Hf Hf O O Hf O Hf O Hf O Hf O O Hf O O O Hf O Hf O O O O O O O O O O Hf O O O O O O O O O O O Hf Hf Hf O Hf O O Hf O O O O Hf O Hf O Hf O O O O Ce O O O Ce O O O Ce Ce O", "tags": "010100001001101001000101011101000010001111011110110101011011111010010011112211221221121212112222111112212221122121222111122212211112121112222121111111111111", "positions_angstrom": [[2.121, 7.28, 5.313], [6.414, 8.887, 10.057], [10.264, 1.556, 8.048], [10.462, 5.387, 14.113], [2.691, 8.242, 7.803], [8.355, 8.876, 6.868], [4.831, 10.38, 6.197], [0.05, 10.174, 6.088], [5.165, 3.532, 10.331], [6.27, 8.581, 8.436], [0.687, 0.964, 6.825], [6.681, 8.189, 17.012], [1.453, 2.652, 10.017], [10.127, 7.461, 5.684], [3.256, 7.649, 15.13], [0.096, 8.623, 8.1], [5.405, 4.219, 6.463], [5.582, 5.052, 10.174], [1.073, 3.748, 7.653], [0.381, 2.865, 8.808], [3.674, 9.359, 5.619], [6.555, 6.397, 11.881], [3.021, 3.514, 5.79], [7.401, 10.123, 10.439], [0.8, 4.905, 5.329], [9.664, 9.572, 13.993], [8.653, 10.176, 15.08], [0.489, 6.887, 13.913], [0.868, 6.426, 5.897], [9.129, 9.905, 12.485], [1.425, 3.586, 6.078], [3.498, 0.993, 8.42], [4.831, 1.484, 5.723], [4.603, 10.494, 7.789], [3.255, 2.788, 11.935], [6.742, 6.724, 6.706], [9.913, 8.779, 6.638], [4.023, 2.496, 8.022], [3.082, 0.493, 9.85], [10.052, 5.746, 11.185], [6.728, 0.324, 12.972], [9.726, 7.992, 17.134], [6.857, 8.356, 6.95], [5.006, 6.016, 11.37], [3.514, 8.639, 13.953], [6.85, 6.042, 13.402], [6.985, 7.728, 11.076], [1.055, 6.288, 7.516], [1.078, 6.281, 11.158], [6.262, 1.543, 13.921], [1.317, 7.613, 8.406], [7.931, 0.297, 11.837], [0.813, 2.128, 5.675], [3.502, 8.369, 16.567], [2.126, 0.716, 7.567], [9.676, 7.864, 14.149], [0.705, 3.301, 12.521], [6.137, 9.443, 5.954], [8.395, 1.839, 11.599], [1.432, 7.298, 9.964], [4.072, 10.431, 10.985], [9.614, 3.578, 9.526], [2.093, 5.006, 11.055], [5.452, 5.758, 7.076], [4.803, 2.581, 11.562], [3.242, 7.932, 6.285], [4.287, 6.706, 6.47], [4.885, 9.117, 10.561], [4.372, 2.923, 6.479], [5.309, 5.519, 8.683], [1.867, 3.426, 11.391], [7.503, 2.207, 14.71], [4.7, 10.782, 18.77], [1.133, 3.798, 14.778], [2.994, 4.228, 20.494], [4.745, 5.642, 20.98], [4.916, 6.87, 17.385], [9.805, 4.051, 18.178], [4.744, 0.389, 20.993], [6.499, 6.754, 20.7], [6.424, 9.649, 18.375], [9.993, 4.224, 20.498], [1.244, 5.639, 20.98], [3.052, 9.413, 18.348], [0.726, 9.866, 14.18], [2.994, 1.502, 20.697], [10.181, 9.475, 18.414], [4.743, 9.515, 22.465], [1.277, 1.618, 17.12], [8.241, 4.266, 22.452], [4.7, 1.659, 17.107], [5.66, 3.378, 16.371], [9.995, 2.973, 22.082], [2.994, 9.476, 20.51], [4.741, 4.27, 22.451], [1.246, 0.387, 20.993], [9.597, 5.567, 16.773], [5.722, 2.842, 12.909], [1.366, 10.716, 18.84], [0.95, 6.574, 17.231], [5.18, 1.124, 11.062], [8.246, 5.64, 20.983], [1.244, 7.074, 22.511], [10.089, 2.815, 16.283], [4.745, 1.831, 22.51], [6.492, 4.229, 20.496], [6.492, 9.477, 20.51], [1.071, 2.952, 18.591], [8.202, 5.245, 18.896], [1.245, 1.829, 22.512], [1.247, 4.268, 22.45], [1.296, 7.115, 12.545], [2.995, 8.22, 22.089], [1.367, 4.649, 16.532], [8.25, 7.073, 22.513], [9.994, 1.496, 20.702], [6.497, 1.502, 20.699], [1.407, 8.226, 18.368], [6.516, 5.63, 16.686], [4.415, 6.519, 15.242], [4.773, 8.296, 18.761], [9.996, 6.752, 20.695], [9.993, 9.473, 20.508], [4.745, 7.075, 22.509], [6.506, 4.125, 18.302], [8.243, 0.387, 20.995], [6.495, 2.977, 22.08], [10.135, 0.392, 17.034], [2.824, 4.224, 18.332], [8.119, 2.824, 17.92], [4.94, 5.465, 18.841], [2.996, 2.978, 22.079], [3.023, 6.076, 17.48], [2.993, 6.754, 20.695], [6.584, 0.661, 17.0], [4.854, 2.924, 18.673], [8.444, 1.384, 16.32], [8.245, 1.828, 22.515], [9.996, 8.22, 22.089], [1.245, 9.515, 22.465], [6.496, 8.223, 22.091], [0.987, 5.462, 18.885], [8.24, 9.514, 22.466], [8.293, 10.22, 18.855], [7.142, 5.175, 10.796], [8.165, 6.928, 16.022], [3.163, 10.465, 12.268], [2.972, 0.337, 16.79], [4.92, 1.265, 14.806], [2.736, 0.152, 14.28], [3.038, 2.831, 16.921], [3.058, 4.273, 14.292], [1.631, 7.15, 15.149], [9.084, 3.867, 11.502], [5.062, 4.482, 14.691], [1.557, 1.838, 14.996]]}, "run_times": ["melt and quench of 2 cells with the learned potential PET-MAD, 64 runs (156 atoms): 2,606 to 5,207 s each on 4 vCPUs (AMD EPYC, Intel Xeon).", "r²SCAN relaxation, 128 runs (156 atoms): 310 to 4,120 s each on 16 vCPUs (AMD EPYC, Intel Xeon).", "HSE06 single point, 4 runs (156 atoms): 414 to 1,351 s each on 16 vCPUs (AMD EPYC)."]}